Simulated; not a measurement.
{"formula": "Ni3CoSe2S2", "space_group": "Cmm2", "property": "band gap", "method": {"name": "HSE06, without phonons or spin–orbit coupling", "program": "dft", "known_error": "In our tests HSE06 left no gap in two magnets that are measured to have one of about 1 eV or more."}, "notes": ["The calculation keeps the crystal's symmetry, so it could miss a gap that needs orbitals or charges to order, or atoms to pair.", "The remaining notes are on the crystal's structure and ground state.", "Without a U, r²SCAN can turn an insulating sulfide or selenide with moments into a metal, as r²SCAN did GaV₄S₈ in our tests, though most such metals had no gap in HSE06 either.", "r²SCAN can give a metal moments that are too large, or that the real one lacks, and can choose the wrong order."], "caution": "Some of these results are doubtful; see the notes after them.", "values": {"band_gap_eV": 0.0}, "structure": {"cell": {"a": 7.265, "b": 7.434, "c": 5.187}, "sites": [["Ni", "2a", 0, 0, 0], ["Ni", "4c", 0.25, 0.25, 0.4758], ["Co", "2a", 0, 0, 0.4922], ["Se", "4d", 0.2632, 0, 0.746], ["S", "4e", 0, 0.2379, 0.2459]], "relaxed_in": "r²SCAN", "starting_structure": "a calculated one from the Open Quantum Materials Database"}, "ground_state": {"method": "r²SCAN", "program": "dft", "energy_above_hull_meV_per_atom": 67, "band_gap_eV": 0.0, "magnetic_order": "ferromagnetic"}, "notes_on_the_results": {"notes": ["Neither spin has a gap at the Fermi level in HSE06.", "The moments change markedly in HSE06: one on Ni is 0.99 μB, against 0.04 μB in r²SCAN."]}, "run_times": {"this_property": ["HSE06 single point with band energies, 2 runs (8 atoms, 108 k-points, bands at 8 k-points, spin-polarised): 2.7 to 3.1 min each on 16 vCPUs (AMD EPYC).", "PBEsol+U single point, 4 runs (8 atoms, 3×3×3 k-mesh, spin-polarised): 7 to 9 s each on 4 vCPUs (AMD EPYC), summing to 31 s.", "PBEsol+U search for the lowest filling of the orbitals (8 atoms, 3×3×3 k-mesh, spin-polarised, light settings): 28 s on 4 vCPUs (AMD EPYC).", "Together these used 96 vCPU-minutes."]}}